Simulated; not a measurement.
{"material": "V on Cd₂SeTe(001)", "family": "semiconductors under one contact", "design": {"semiconductor": "Cd2SeTe", "face": "(001)", "contact": "V"}, "name": "V on Cd₂SeTe(001)", "semiconductor": "Cd2SeTe", "semiconductor_face": "(001)", "contact": "V", "contact_structure": "bcc", "contact_space_group": "Im-3m", "spin": "none, so any magnetic order is left out", "terminating_element": null, "segregated_element": null, "method": "Periodic cells of alternating semiconductor and contact, each with two interfaces and its own orientation of the contact, which takes the strain. The learned potential PET-MAD chose each cell's endings and arrangement. Our DFT code then relaxed all but the semiconductor's middle in r²SCAN (PAW, 480 eV). A barrier joins r²SCAN's Fermi level to the bulk's HSE06 band edges through the electrostatic potential in that middle, with spin–orbit coupling in the valence edge. It and the interface energy are means of the cell's two interfaces. The interface energy is against the bulk semiconductor and the strained contact, whose strain energy is the learned potential's, at the chemical potentials given, which are in the middle of any range that is left free, and against the pure element for any added atoms. That with no reservoir has each cell at the potentials that favour it least, of those that the two crystals allow with the difference between the two mixed elements held as given. A relaxation has settled once its forces are under 0.12 eV/Å and the next step promises under 0.03 eV, or once they are under 0.35 eV/Å and two steps have gained under 0.03 eV.", "check_against_measurements": {"summary": "The calculated electron barriers were compared with 84 published values, for cleanly laid metals and a few silicides on 16 semiconductors, and their difference between two semiconductors under one contact was 0.42 eV off (root mean square), or 0.38 eV without two partly finished cases. Diamond, SiC, GaN and ZnO were then set aside, as their barriers had been 0.6 to 1.2 eV off in separate checks of changing the contact, and on the other eleven it was 0.30 eV off, against 0.58 eV for predicting none, with barriers that were 0.16 eV too low on average, and nearly 0.4 eV on ZnS, ZnTe and CdTe. The difference between two contacts on one III–V crystal was worse than predicting none, and so was that between two nitrides or other such compounds on Si or Ge. On Ge, counting a later comparison, six of the seven contacts that were calculated under 0.35 eV measure 0.49 to 0.60. The ordered alloys, InAs, GaSb, AlSb, AlP, BP, BAs, BeTe, CdSe, the polar faces of CdS, compound contacts on any of these but Si and Ge, hole barriers, interface energies and the effect of changing the face are unchecked.", "properties": {"electron barrier": {"bar": "missed, with an error in a change of 0.42 eV, against a bar of 0.40 and 1.50 for predicting no change, once two partly finished cases are counted", "least_change_taken_as_resolved": "0.45 eV"}}, "failed": {"a barrier's change between two contacts on one III–V crystal": "an error in a change of 0.22 eV, against a bar of 0.40 and 0.17 for predicting no change", "a barrier's change between two nitrides or other such compounds on Si or Ge": "an error in a change of 0.36 eV, against a bar of 0.40 and 0.26 for predicting no change"}}, "notes": ["every interface is clean and at 0 K; the search lets the outer 3 to 4 Å of each crystal mix, which for a reactive metal can take up most or all of the contact, as that may be only 11 Å thick", "the search is short and can miss the lowest arrangement, and the barriers have no image lowering or band bending", "the k-mesh is shifted to leave out the zone's centre, so states at a band's very edge aren't sampled; a negative barrier means that the Fermi level lies in the band, and its size is rough", "VASP supplied the band edges' small steps from the k-mesh to the true extrema, and the spin–orbit shift", "the two mixed elements' chemical potentials differ as the energies of formation of CdSe and CdTe do, or as nearly as the contact allows", "Cd₂SeTe is an ordered crystal, which stands for the alloy with equal parts", "a parent compound's calculated gap is 0.2 to 0.4 eV too narrow, so this crystal's is probably narrower than the real alloy's"], "caution": "Some of these results are doubtful; see the notes after them.", "electron_barrier_eV": 0.04, "hole_barrier_eV": 1.06, "hse06_band_gap_eV": 1.1, "interface_energy_J_per_m2": 0.17, "interface_energy_with_no_reservoir_J_per_m2": 0.7, "values_are": "means over the cells", "cells_without_a_result": 0, "barrier_standard_error_eV": 0.26, "barrier_standard_error_is": "from these cells' scatter", "chemical_potentials_against_the_elements_eV": {"Cd": -0.55, "Se": -0.95, "Te": -0.55, "V": 0.0}, "cells": [{"contact_face": "(100)", "contact_strains_percent": [0.6, 0.6], "area_angstrom2": 81.0, "formula": "Cd32Se23Te17V81", "electron_barrier_eV": -0.32, "hole_barrier_eV": 1.42, "interface_energy_J_per_m2": 0.23, "rough_electron_barriers_at_the_semiconductors_upper_and_lower_faces_from_the_field_in_its_middle_eV": [-0.38, -0.27], "depth_of_the_deepest_atom_whose_bonding_differs_from_the_bulks_angstrom": 4.6, "k_mesh": [4, 4, 1], "largest_force_eV_per_angstrom": 0.085, "relaxation_settled": true, "thickest_mixed_layer_angstrom": 0.0, "contact_atoms": 81, "contact_atoms_over_3.6_angstrom_from_the_semiconductors": 49, "structure_from_the_learned_potential": {"lattice_angstrom": [[9.0, 0.0, 0.0], [0.0, 9.002, 0.0], [1.118, 0.035, 40.536]], "species": ["V", "V", "V", "V", "V", "V", "V", "V", "V", "V", "V", "V", "V", "V", "V", "V", "V", "V", "V", "V", "V", "V", "V", "V", "V", "V", "V", "Se", "Se", "Se", "Se", "Se", "Te", "Cd", "Cd", "Cd", "Cd", "Te", "Te", "Te", "Te", "Cd", "Cd", "Cd", "Cd", "Se", "Se", "Se", "Se", "Cd", "Cd", "Cd", "Cd", "Te", "Te", "Te", "Te", "Cd", "Cd", "Cd", "Cd", "Se", "Se", "Se", "Se", "Cd", "Cd", "Cd", "Cd", "Te", "Te", "Te", "Te", "Cd", "Cd", "Cd", "Cd", "Se", "Se", "Se", "Se", "Cd", "Cd", "Cd", "Cd", "Te", "Te", "Te", "Te", "Cd", "Cd", "Cd", "Cd", "Se", "Se", "Se", "Se", "Se", "Se", "V", "V", "V", "V", "V", "V", "V", "V", "V", "V", "V", "V", "V", "V", "V", "V", "V", "V", "V", "V", "V", "V", "V", "V", "V", "V", "V", "V", "V", "V", "V", "V", "V", "V", "V", "V", "V", "V", "V", "V", "V", "V", "V", "V", "V", "V", "V", "V", "V", "V", "V", "V", "V", "V"], "cartesian_positions_angstrom": [[8.521, 1.263, -18.752], [5.541, 1.267, -18.748], [8.512, 4.314, -18.746], [2.546, 1.272, -18.737], [2.528, 4.303, -18.732], [8.518, 7.294, -18.714], [5.534, 7.287, -18.709], [5.531, 4.305, -18.714], [2.534, 7.296, -18.676], [1.021, 2.789, -17.336], [7.049, 2.814, -17.302], [4.028, 2.815, -17.28], [7.039, 8.793, -17.254], [7.038, 5.786, -17.236], [1.044, 5.798, -17.234], [4.021, 8.806, -17.231], [4.004, 5.774, -17.222], [1.052, 8.812, -17.213], [5.552, 1.364, -15.882], [8.557, 1.344, -15.861], [8.571, 7.298, -15.821], [2.546, 1.492, -15.802], [5.523, 4.269, -15.8], [8.647, 4.284, -15.803], [2.548, 7.318, -15.763], [5.489, 7.274, -15.761], [2.356, 4.116, -15.726], [7.017, 8.804, -14.582], [4.061, 8.988, -14.559], [3.917, 5.636, -14.54], [7.072, 2.808, -14.537], [7.119, 5.791, -14.525], [1.051, 8.889, -14.158], [1.046, 5.574, -13.64], [2.09, 2.815, -13.21], [6.701, 6.725, -11.795], [6.722, 2.286, -11.838], [4.138, 6.813, -11.056], [0.295, 6.659, -11.013], [4.169, 2.318, -11.021], [0.261, 2.246, -10.926], [4.476, 0.001, -9.318], [4.45, 4.603, -9.313], [0.076, 8.97, -9.246], [0.011, 4.484, -9.182], [6.762, 9.0, -7.891], [6.712, 4.502, -7.853], [2.277, -0.003, -7.778], [2.257, 4.504, -7.768], [6.75, 6.751, -6.324], [6.75, 2.25, -6.324], [2.25, 6.751, -6.324], [2.25, 2.25, -6.324], [0.0, 6.751, -4.631], [0.0, 2.25, -4.631], [4.5, 6.751, -4.631], [4.5, 2.25, -4.631], [0.0, 0.0, -2.94], [0.0, 4.501, -2.94], [4.5, 0.0, -2.94], [4.5, 4.501, -2.94], [6.75, 9.002, -1.47], [6.75, 4.501, -1.47], [2.25, 0.0, -1.47], [2.25, 4.501, -1.47], [6.75, 6.751, 0.0], [6.75, 2.25, 0.0], [2.25, 6.751, 0.0], [2.25, 2.25, 0.0], [0.0, 6.751, 1.693], [0.0, 2.25, 1.693], [4.5, 6.751, 1.693], [4.5, 2.25, 1.693], [0.0, 0.0, 3.384], [0.0, 4.501, 3.384], [4.5, 0.0, 3.384], [4.5, 4.501, 3.384], [6.75, 9.002, 4.854], [6.75, 4.501, 4.854], [2.25, 0.0, 4.854], [2.25, 4.501, 4.854], [6.75, 6.751, 6.324], [6.75, 2.25, 6.324], [2.25, 6.751, 6.324], [2.25, 2.25, 6.324], [-0.036, 6.406, 8.101], [0.013, 2.562, 8.02], [4.485, 6.568, 8.04], [4.515, 2.638, 8.062], [-0.052, 0.022, 8.799], [4.439, 0.115, 8.954], [7.861, 5.778, 10.712], [5.07, 4.744, 10.284], [2.212, 5.793, 11.6], [2.308, 2.805, 11.553], [7.964, 2.932, 11.577], [2.139, 8.804, 11.574], [8.121, 8.72, 11.564], [5.144, 8.765, 11.603], [6.62, 7.204, 12.864], [6.419, 4.472, 12.778], [0.656, 4.301, 12.795], [0.61, 1.349, 12.76], [3.78, 4.291, 12.856], [0.64, 7.27, 12.847], [3.66, 7.288, 12.901], [3.676, 10.298, 12.887], [6.603, 10.321, 12.84], [2.138, 2.812, 14.256], [8.138, 5.79, 14.277], [2.146, 5.789, 14.3], [8.111, 2.832, 14.256], [2.132, 8.8, 14.274], [8.128, 8.801, 14.275], [5.149, 2.804, 14.316], [5.15, 8.794, 14.344], [5.132, 5.817, 14.386], [0.638, 4.296, 15.72], [0.639, 10.3, 15.734], [0.642, 7.319, 15.756], [6.655, 10.304, 15.749], [6.664, 7.32, 15.789], [6.649, 4.306, 15.774], [3.619, 4.285, 15.786], [3.616, 7.317, 15.798], [3.613, 10.294, 15.775], [5.143, 2.806, 17.301], [5.143, 8.807, 17.32], [5.142, 5.807, 17.323], [2.131, 2.804, 17.292], [2.136, 8.806, 17.308], [2.137, 5.804, 17.306], [8.143, 2.807, 17.279], [8.145, 8.813, 17.296], [8.145, 5.807, 17.29], [3.643, 4.31, 18.791], [3.643, 10.312, 18.786], [3.64, 7.31, 18.812], [0.641, 4.314, 18.77], [0.646, 10.311, 18.771], [0.644, 7.309, 18.79], [6.643, 4.312, 18.79], [6.644, 10.315, 18.786], [6.647, 7.31, 18.802], [2.145, 5.818, 20.288], [2.145, 2.819, 20.262], [2.149, 8.815, 20.283], [8.143, 5.818, 20.273], [8.148, 2.82, 20.25], [8.148, 8.812, 20.265], [5.144, 5.819, 20.294], [5.145, 2.819, 20.272], [5.147, 8.81, 20.284]]}, "structure_relaxed_in_r2scan": {"lattice_angstrom": [[9.0, 0.0, 0.0], [0.0, 9.002, 0.0], [1.124, 0.023, 40.448]], "species": ["V", "V", "V", "V", "V", "V", "V", "V", "V", "V", "V", "V", "V", "V", "V", "V", "V", "V", "V", "V", "V", "V", "V", "V", "V", "V", "V", "Se", "Se", "Se", "Se", "Se", "Te", "Cd", "Cd", "Cd", "Cd", "Te", "Te", "Te", "Te", "Cd", "Cd", "Cd", "Cd", "Se", "Se", "Se", "Se", "Cd", "Cd", "Cd", "Cd", "Te", "Te", "Te", "Te", "Cd", "Cd", "Cd", "Cd", "Se", "Se", "Se", "Se", "Cd", "Cd", "Cd", "Cd", "Te", "Te", "Te", "Te", "Cd", "Cd", "Cd", "Cd", "Se", "Se", "Se", "Se", "Cd", "Cd", "Cd", "Cd", "Te", "Te", "Te", "Te", "Cd", "Cd", "Cd", "Cd", "Se", "Se", "Se", "Se", "Se", "Se", "V", "V", "V", "V", "V", "V", "V", "V", "V", "V", "V", "V", "V", "V", "V", "V", "V", "V", "V", "V", "V", "V", "V", "V", "V", "V", "V", "V", "V", "V", "V", "V", "V", "V", "V", "V", "V", "V", "V", "V", "V", "V", "V", "V", "V", "V", "V", "V", "V", "V", "V", "V", "V", "V"], "cartesian_positions_angstrom": [[8.51, 1.263, -18.728], [5.533, 1.269, -18.744], [8.516, 4.308, -18.714], [2.53, 1.27, -18.708], [2.523, 4.303, -18.705], [8.513, 7.284, -18.712], [5.53, 7.293, -18.725], [5.53, 4.31, -18.702], [2.528, 7.293, -18.662], [1.03, 2.8, -17.298], [7.041, 2.813, -17.295], [4.02, 2.818, -17.283], [7.028, 8.793, -17.277], [7.04, 5.789, -17.24], [1.049, 5.79, -17.219], [4.023, 8.813, -17.244], [4.003, 5.778, -17.216], [1.047, 8.807, -17.218], [5.537, 1.38, -15.909], [8.578, 1.364, -15.891], [8.572, 7.308, -15.882], [2.534, 1.517, -15.807], [5.531, 4.293, -15.83], [8.691, 4.274, -15.8], [2.56, 7.328, -15.786], [5.501, 7.298, -15.804], [2.392, 4.106, -15.71], [7.014, 8.818, -14.596], [4.062, 9.005, -14.568], [3.936, 5.648, -14.544], [7.063, 2.814, -14.546], [7.157, 5.808, -14.523], [1.045, 8.88, -14.164], [1.07, 5.61, -13.692], [2.061, 2.84, -13.254], [6.704, 6.739, -11.869], [6.71, 2.248, -11.868], [4.149, 6.798, -11.012], [0.291, 6.669, -10.991], [4.165, 2.28, -10.972], [0.252, 2.23, -10.906], [4.489, -0.015, -9.284], [4.47, 4.576, -9.302], [0.054, 8.955, -9.239], [0.006, 4.486, -9.201], [6.765, 8.996, -7.836], [6.723, 4.502, -7.815], [2.268, -0.005, -7.752], [2.257, 4.502, -7.75], [6.75, 6.751, -6.324], [6.75, 2.25, -6.324], [2.25, 6.751, -6.324], [2.25, 2.25, -6.324], [0.0, 6.751, -4.631], [0.0, 2.25, -4.631], [4.5, 6.751, -4.631], [4.5, 2.25, -4.631], [0.0, 0.0, -2.94], [0.0, 4.501, -2.94], [4.5, 0.0, -2.94], [4.5, 4.501, -2.94], [6.75, 9.002, -1.47], [6.75, 4.501, -1.47], [2.25, 0.0, -1.47], [2.25, 4.501, -1.47], [6.75, 6.751, 0.0], [6.75, 2.25, 0.0], [2.25, 6.751, 0.0], [2.25, 2.25, 0.0], [0.0, 6.751, 1.693], [0.0, 2.25, 1.693], [4.5, 6.751, 1.693], [4.5, 2.25, 1.693], [0.0, 0.0, 3.384], [0.0, 4.501, 3.384], [4.5, 0.0, 3.384], [4.5, 4.501, 3.384], [6.75, 9.002, 4.854], [6.75, 4.501, 4.854], [2.25, 0.0, 4.854], [2.25, 4.501, 4.854], [6.75, 6.751, 6.324], [6.75, 2.25, 6.324], [2.25, 6.751, 6.324], [2.25, 2.25, 6.324], [-0.025, 6.456, 8.093], [0.015, 2.593, 8.007], [4.48, 6.554, 8.031], [4.509, 2.619, 8.038], [-0.0, 0.062, 8.9], [4.433, 0.099, 8.992], [7.897, 5.774, 10.756], [5.107, 4.754, 10.34], [2.206, 5.8, 11.624], [2.343, 2.813, 11.587], [7.994, 2.921, 11.595], [2.16, 8.813, 11.611], [8.144, 8.7, 11.588], [5.158, 8.782, 11.632], [6.627, 7.17, 12.879], [6.429, 4.447, 12.771], [0.672, 4.294, 12.835], [0.642, 1.349, 12.82], [3.822, 4.312, 12.888], [0.655, 7.28, 12.917], [3.686, 7.277, 12.953], [3.702, 10.32, 12.947], [6.631, 10.336, 12.889], [2.15, 2.807, 14.294], [8.134, 5.791, 14.276], [2.148, 5.794, 14.321], [8.122, 2.836, 14.264], [2.14, 8.81, 14.318], [8.142, 8.802, 14.292], [5.16, 2.82, 14.334], [5.16, 8.8, 14.351], [5.146, 5.81, 14.361], [0.635, 4.298, 15.726], [0.644, 10.301, 15.763], [0.641, 7.321, 15.772], [6.663, 10.307, 15.748], [6.664, 7.318, 15.765], [6.655, 4.307, 15.758], [3.627, 4.301, 15.78], [3.62, 7.325, 15.799], [3.626, 10.294, 15.794], [5.14, 2.803, 17.295], [5.14, 8.803, 17.296], [5.14, 5.811, 17.314], [2.13, 2.796, 17.271], [2.134, 8.807, 17.299], [2.13, 5.804, 17.283], [8.145, 2.803, 17.251], [8.147, 8.811, 17.265], [8.14, 5.803, 17.265], [3.633, 4.306, 18.744], [3.636, 10.293, 18.748], [3.636, 7.299, 18.779], [0.632, 4.299, 18.722], [0.638, 10.3, 18.738], [0.64, 7.299, 18.751], [6.646, 4.302, 18.767], [6.643, 10.301, 18.739], [6.636, 7.304, 18.76], [2.138, 5.801, 20.233], [2.136, 2.805, 20.193], [2.142, 8.793, 20.242], [8.139, 5.807, 20.217], [8.142, 2.804, 20.195], [8.14, 8.8, 20.204], [5.14, 5.808, 20.247], [5.144, 2.806, 20.204], [5.142, 8.799, 20.226]]}}, {"contact_face": "(310)", "contact_strains_percent": [0.6, -4.5], "area_angstrom2": 40.5, "formula": "Cd15Se13Te8V37", "electron_barrier_eV": -0.31, "hole_barrier_eV": 1.4, "interface_energy_J_per_m2": 0.23, "rough_electron_barriers_at_the_semiconductors_upper_and_lower_faces_from_the_field_in_its_middle_eV": [-0.65, 0.04], "k_mesh": [4, 4, 1], "largest_force_eV_per_angstrom": 0.068, "relaxation_settled": true, "thickest_mixed_layer_angstrom": 0.3, "contact_atoms": 37, "contact_atoms_over_3.6_angstrom_from_the_semiconductors": 20, "structure_from_the_learned_potential": {"lattice_angstrom": [[4.5, 4.501, 0.0], [-4.5, 4.501, 0.0], [-0.507, 1.184, 38.746]], "species": ["V", "V", "V", "V", "V", "V", "V", "V", "V", "V", "V", "Se", "Se", "Se", "Cd", "Te", "Te", "Cd", "Cd", "Se", "Se", "Cd", "Cd", "Te", "Te", "Cd", "Cd", "Se", "Se", "Cd", "Cd", "Te", "Te", "Cd", "Cd", "Se", "Se", "Cd", "Cd", "Te", "Te", "Cd", "Cd", "Se", "Se", "Se", "V", "V", "Se", "V", "V", "V", "V", "V", "V", "V", "V", "V", "V", "V", "V", "V", "V", "V", "V", "V", "V", "V", "V", "V", "V", "V", "V"], "cartesian_positions_angstrom": [[-2.264, 2.72, -17.158], [0.724, 2.708, -17.083], [-0.749, 7.21, -17.081], [-2.264, 5.454, -16.09], [0.729, 5.501, -16.066], [-0.755, 0.999, -16.067], [2.239, 3.648, -15.236], [-0.808, 3.63, -15.236], [0.783, 8.134, -15.232], [-0.779, 6.494, -14.089], [0.752, 1.996, -14.083], [0.751, 4.57, -13.621], [3.722, 4.574, -13.618], [-2.262, 4.594, -13.481], [-2.25, 2.448, -11.604], [-0.369, 6.766, -10.992], [0.367, 2.262, -10.99], [-0.02, 0.028, -9.279], [0.018, 4.532, -9.282], [2.247, 4.521, -7.808], [-2.251, 4.48, -7.83], [-2.25, 6.751, -6.324], [2.25, 6.751, -6.324], [0.0, 6.751, -4.631], [0.0, 2.25, -4.631], [0.0, 0.0, -2.94], [0.0, 4.501, -2.94], [2.25, 4.501, -1.47], [-2.25, 4.501, -1.47], [-2.25, 6.751, 0.0], [2.25, 6.751, 0.0], [0.0, 6.751, 1.693], [0.0, 2.25, 1.693], [0.0, 0.0, 3.384], [0.0, 4.501, 3.384], [2.25, 4.501, 4.854], [-2.25, 4.501, 4.854], [-2.25, 6.751, 6.324], [2.25, 6.751, 6.324], [-0.001, 6.704, 8.097], [-0.009, 2.4, 8.036], [-4.434, 4.585, 9.503], [-0.282, 4.581, 9.889], [-2.57, 4.507, 11.553], [3.043, 4.492, 11.715], [0.223, 3.129, 12.176], [-1.897, 2.19, 12.835], [-2.193, 6.657, 12.866], [0.21, 6.435, 13.158], [-4.283, 4.528, 13.644], [-1.213, 4.506, 13.845], [1.62, 4.515, 13.856], [0.215, 2.696, 14.759], [-2.791, 2.811, 14.956], [-1.277, 7.315, 14.968], [-1.28, 1.006, 15.702], [-2.782, 5.511, 15.712], [0.216, 5.467, 15.821], [1.688, 3.752, 16.769], [0.22, 8.261, 16.773], [-1.249, 3.747, 16.762], [-1.278, 6.462, 17.752], [1.726, 6.461, 17.758], [0.222, 1.951, 17.722], [0.226, 4.694, 18.73], [3.23, 4.705, 18.717], [-2.779, 4.705, 18.708], [1.727, 2.946, 19.706], [0.218, 7.446, 19.708], [-1.264, 2.939, 19.697], [-1.276, 5.692, 20.68], [1.732, 5.69, 20.704], [0.23, 1.191, 20.681]]}, "structure_relaxed_in_r2scan": {"lattice_angstrom": [[4.5, 4.501, 0.0], [-4.5, 4.501, 0.0], [-0.521, 1.366, 38.678]], "species": ["V", "V", "V", "V", "V", "V", "V", "V", "V", "V", "V", "Se", "Se", "Se", "Cd", "Te", "Te", "Cd", "Cd", "Se", "Se", "Cd", "Cd", "Te", "Te", "Cd", "Cd", "Se", "Se", "Cd", "Cd", "Te", "Te", "Cd", "Cd", "Se", "Se", "Cd", "Cd", "Te", "Te", "Cd", "Cd", "Se", "Se", "Se", "V", "V", "Se", "V", "V", "V", "V", "V", "V", "V", "V", "V", "V", "V", "V", "V", "V", "V", "V", "V", "V", "V", "V", "V", "V", "V", "V"], "cartesian_positions_angstrom": [[-2.269, 2.658, -17.13], [0.712, 2.656, -17.086], [-0.724, 7.16, -17.064], [-2.256, 5.434, -16.094], [0.749, 5.498, -16.04], [-0.77, 0.991, -16.043], [2.241, 3.618, -15.26], [-0.801, 3.633, -15.231], [0.781, 8.132, -15.226], [-0.752, 6.542, -14.084], [0.729, 2.035, -14.1], [0.779, 4.58, -13.614], [3.699, 4.584, -13.605], [-2.258, 4.696, -13.5], [-2.24, 2.36, -11.888], [-0.309, 6.791, -10.954], [0.326, 2.288, -10.949], [-0.014, 0.049, -9.273], [0.015, 4.549, -9.274], [2.25, 4.52, -7.772], [-2.248, 4.488, -7.792], [-2.25, 6.751, -6.324], [2.25, 6.751, -6.324], [0.0, 6.751, -4.631], [0.0, 2.25, -4.631], [0.0, 0.0, -2.94], [0.0, 4.501, -2.94], [2.25, 4.501, -1.47], [-2.25, 4.501, -1.47], [-2.25, 6.751, 0.0], [2.25, 6.751, 0.0], [0.0, 6.751, 1.693], [0.0, 2.25, 1.693], [0.0, 0.0, 3.384], [0.0, 4.501, 3.384], [2.25, 4.501, 4.854], [-2.25, 4.501, 4.854], [-2.25, 6.751, 6.324], [2.25, 6.751, 6.324], [0.005, 6.697, 8.07], [-0.0, 2.396, 8.026], [-4.408, 4.574, 9.528], [-0.203, 4.584, 9.946], [-2.554, 4.448, 11.542], [3.01, 4.428, 11.701], [0.211, 3.036, 12.176], [-1.91, 2.14, 12.867], [-2.189, 6.634, 12.862], [0.204, 6.334, 13.114], [-4.309, 4.44, 13.693], [-1.229, 4.445, 13.861], [1.613, 4.439, 13.872], [0.198, 2.65, 14.785], [-2.817, 2.733, 14.954], [-1.269, 7.236, 14.973], [-1.269, 0.968, 15.707], [-2.814, 5.474, 15.718], [0.204, 5.411, 15.826], [1.682, 3.753, 16.767], [0.214, 8.256, 16.754], [-1.268, 3.742, 16.742], [-1.292, 6.487, 17.72], [1.733, 6.478, 17.735], [0.197, 1.952, 17.683], [0.191, 4.743, 18.698], [3.243, 4.761, 18.698], [-2.802, 4.74, 18.675], [1.721, 3.035, 19.651], [0.201, 7.536, 19.686], [-1.269, 3.013, 19.665], [-1.311, 5.802, 20.642], [1.735, 5.808, 20.666], [0.231, 1.298, 20.655]]}}, {"contact_face": "(100)", "contact_strains_percent": [6.7, 6.7], "area_angstrom2": 40.5, "formula": "Cd15Se12Te9V36", "electron_barrier_eV": 0.78, "hole_barrier_eV": 0.31, "interface_energy_J_per_m2": -0.1, "rough_electron_barriers_at_the_semiconductors_upper_and_lower_faces_from_the_field_in_its_middle_eV": [1.14, 0.42], "depth_of_the_deepest_atom_whose_bonding_differs_from_the_bulks_angstrom": 4.6, "k_mesh": [4, 4, 1], "largest_force_eV_per_angstrom": 0.078, "relaxation_settled": true, "thickest_mixed_layer_angstrom": 0.0, "contact_atoms": 36, "contact_atoms_over_3.6_angstrom_from_the_semiconductors": 21, "structure_from_the_learned_potential": {"lattice_angstrom": [[4.5, 4.501, 0.0], [-4.5, 4.501, 0.0], [-2.219, 1.916, 39.876]], "species": ["V", "V", "V", "V", "V", "V", "V", "V", "V", "V", "V", "V", "Se", "Se", "Se", "Te", "Cd", "Cd", "Te", "Te", "Cd", "Cd", "Se", "Se", "Cd", "Cd", "Te", "Te", "Cd", "Cd", "Se", "Se", "Cd", "Cd", "Te", "Te", "Cd", "Cd", "Se", "Se", "Cd", "Cd", "Te", "Te", "Cd", "Se", "Se", "Se", "V", "V", "V", "V", "V", "V", "V", "V", "V", "V", "V", "V", "V", "V", "V", "V", "V", "V", "V", "V", "V", "V", "V", "V"], "cartesian_positions_angstrom": [[-2.262, 4.823, -19.398], [-0.008, 7.077, -19.399], [2.238, 4.83, -19.402], [-0.016, 2.576, -19.4], [2.239, 2.588, -18.029], [-0.01, 4.837, -18.025], [-0.011, 0.337, -18.025], [-2.261, 2.586, -17.983], [2.241, 4.83, -16.582], [-2.259, 4.876, -16.581], [-0.03, 7.103, -16.574], [0.013, 2.602, -16.573], [-0.007, 4.851, -15.437], [-0.013, 0.35, -15.437], [2.242, 2.595, -15.375], [-2.26, 2.608, -15.066], [2.255, 3.291, -12.55], [2.247, 5.99, -12.269], [0.098, 2.24, -10.99], [-0.102, 6.742, -10.987], [-4.46, 4.481, -9.281], [-0.051, 4.479, -9.283], [2.244, 4.507, -7.828], [-2.255, 4.495, -7.778], [-2.25, 6.751, -6.324], [2.25, 6.751, -6.324], [0.0, 6.751, -4.631], [0.0, 2.25, -4.631], [0.0, 0.0, -2.94], [0.0, 4.501, -2.94], [2.25, 4.501, -1.47], [-2.25, 4.501, -1.47], [-2.25, 6.751, 0.0], [2.25, 6.751, 0.0], [0.0, 6.751, 1.693], [0.0, 2.25, 1.693], [0.0, 0.0, 3.384], [0.0, 4.501, 3.384], [2.25, 4.501, 4.854], [-2.25, 4.501, 4.854], [-2.25, 6.751, 6.324], [2.25, 6.751, 6.324], [0.0, 6.695, 8.003], [-0.0, 2.292, 8.003], [-4.5, 4.493, 9.66], [0.008, 4.492, 10.832], [-2.244, 6.742, 10.855], [-2.242, 2.244, 10.856], [0.008, 6.754, 11.971], [0.009, 2.237, 11.978], [2.224, 4.494, 11.99], [-2.206, 4.495, 11.99], [-4.489, 4.485, 13.298], [0.012, 4.485, 13.422], [-2.238, 6.735, 13.428], [-2.238, 2.235, 13.429], [-2.238, 4.479, 14.781], [2.265, 4.48, 14.783], [0.014, 6.741, 14.791], [0.014, 2.217, 14.792], [0.016, 8.977, 16.212], [2.266, 6.727, 16.231], [-2.234, 6.727, 16.231], [0.016, 4.477, 16.244], [2.273, 4.478, 17.629], [0.017, 6.735, 17.629], [0.017, 2.221, 17.629], [-2.238, 4.478, 17.628], [0.019, 4.483, 19.025], [-2.232, 6.734, 19.032], [2.269, 6.734, 19.032], [0.018, 8.985, 19.035]]}, "structure_relaxed_in_r2scan": {"lattice_angstrom": [[4.5, 4.501, 0.0], [-4.5, 4.501, 0.0], [-2.021, 2.237, 39.757]], "species": ["V", "V", "V", "V", "V", "V", "V", "V", "V", "V", "V", "V", "Se", "Se", "Se", "Te", "Cd", "Cd", "Te", "Te", "Cd", "Cd", "Se", "Se", "Cd", "Cd", "Te", "Te", "Cd", "Cd", "Se", "Se", "Cd", "Cd", "Te", "Te", "Cd", "Cd", "Se", "Se", "Cd", "Cd", "Te", "Te", "Cd", "Se", "Se", "Se", "V", "V", "V", "V", "V", "V", "V", "V", "V", "V", "V", "V", "V", "V", "V", "V", "V", "V", "V", "V", "V", "V", "V", "V"], "cartesian_positions_angstrom": [[-2.255, 4.797, -19.389], [0.009, 7.064, -19.418], [2.247, 4.823, -19.442], [-0.013, 2.563, -19.412], [2.252, 2.597, -18.045], [-0.007, 4.857, -18.07], [0.013, 0.356, -18.066], [-2.248, 2.613, -18.012], [2.252, 4.858, -16.704], [-2.249, 4.915, -16.588], [-0.024, 7.131, -16.634], [0.025, 2.63, -16.628], [0.016, 4.887, -15.477], [-0.008, 0.387, -15.473], [2.254, 2.647, -15.384], [-2.246, 2.635, -15.117], [2.254, 3.242, -12.528], [2.254, 5.962, -12.332], [0.074, 2.246, -10.968], [-0.068, 6.746, -10.968], [-4.456, 4.486, -9.252], [-0.041, 4.486, -9.252], [2.252, 4.506, -7.816], [-2.248, 4.497, -7.768], [-2.25, 6.751, -6.324], [2.25, 6.751, -6.324], [0.0, 6.751, -4.631], [0.0, 2.25, -4.631], [0.0, 0.0, -2.94], [0.0, 4.501, -2.94], [2.25, 4.501, -1.47], [-2.25, 4.501, -1.47], [-2.25, 6.751, 0.0], [2.25, 6.751, 0.0], [0.0, 6.751, 1.693], [0.0, 2.25, 1.693], [0.0, 0.0, 3.384], [0.0, 4.501, 3.384], [2.25, 4.501, 4.854], [-2.25, 4.501, 4.854], [-2.25, 6.751, 6.324], [2.25, 6.751, 6.324], [-0.006, 6.632, 8.015], [-0.005, 2.302, 8.018], [-4.522, 4.46, 9.602], [-0.041, 4.43, 10.864], [-2.289, 6.677, 10.9], [-2.289, 2.175, 10.895], [-0.038, 6.688, 12.028], [-0.041, 2.17, 12.024], [2.182, 4.429, 12.043], [-2.262, 4.426, 12.041], [-4.545, 4.41, 13.311], [-0.052, 4.4, 13.474], [-2.302, 6.651, 13.457], [-2.296, 2.149, 13.454], [-2.296, 4.409, 14.804], [2.252, 4.408, 14.802], [-0.025, 6.703, 14.8], [-0.025, 2.127, 14.817], [0.047, 8.962, 16.172], [2.298, 6.726, 16.211], [-2.194, 6.732, 16.217], [0.054, 4.472, 16.221], [2.393, 4.586, 17.578], [0.146, 6.83, 17.564], [0.142, 2.332, 17.581], [-2.106, 4.585, 17.566], [0.204, 4.707, 18.957], [-2.048, 6.961, 18.959], [2.456, 6.963, 18.965], [0.209, 9.215, 18.946]]}}, {"contact_face": "(110)", "contact_strains_percent": [6.7, 0.6], "area_angstrom2": 81.0, "formula": "Cd32Se23Te16V82", "electron_barrier_eV": 0.01, "hole_barrier_eV": 1.08, "interface_energy_J_per_m2": 0.31, "rough_electron_barriers_at_the_semiconductors_upper_and_lower_faces_from_the_field_in_its_middle_eV": [-0.1, 0.13], "depth_of_the_deepest_atom_whose_bonding_differs_from_the_bulks_angstrom": 4.7, "k_mesh": [4, 4, 1], "largest_force_eV_per_angstrom": 0.071, "relaxation_settled": true, "thickest_mixed_layer_angstrom": 0.2, "contact_atoms": 82, "contact_atoms_over_3.6_angstrom_from_the_semiconductors": 52, "structure_from_the_learned_potential": {"lattice_angstrom": [[9.0, 0.0, 0.0], [0.0, 9.002, 0.0], [-2.891, -0.188, 40.707]], "species": ["V", "V", "V", "V", "V", "V", "V", "V", "V", "V", "V", "V", "V", "V", "V", "Se", "V", "V", "V", "V", "V", "V", "V", "V", "Se", "Se", "Se", "Se", "Cd", "Cd", "Cd", "Cd", "Te", "Te", "Te", "Te", "Cd", "Cd", "Cd", "Cd", "Se", "Se", "Se", "Se", "Cd", "Cd", "Cd", "Cd", "Te", "Te", "Te", "Te", "Cd", "Cd", "Cd", "Cd", "Se", "Se", "Se", "Se", "Cd", "Cd", "Cd", "Cd", "Te", "Te", "Te", "Te", "Cd", "Cd", "Cd", "Cd", "Se", "Se", "Se", "Se", "Cd", "Cd", "Cd", "Cd", "Te", "Te", "Te", "Te", "Cd", "Cd", "Cd", "Cd", "Se", "Se", "Se", "Se", "Se", "V", "V", "V", "V", "V", "V", "V", "V", "Se", "V", "V", "V", "V", "V", "V", "V", "V", "V", "V", "V", "V", "V", "V", "V", "V", "V", "V", "V", "V", "V", "V", "V", "V", "V", "V", "V", "V", "V", "V", "V", "V", "V", "V", "V", "V", "V", "V", "V", "V", "V", "V", "V", "V", "V", "V", "V", "V", "V", "V", "V"], "cartesian_positions_angstrom": [[6.809, 6.736, -17.733], [2.325, 6.737, -17.689], [0.082, 5.184, -17.651], [6.854, 3.745, -17.582], [6.852, 0.722, -17.585], [0.082, 8.286, -17.661], [4.574, 5.231, -17.563], [4.575, 8.237, -17.567], [2.348, 3.739, -17.534], [2.348, 0.727, -17.535], [4.61, 2.234, -17.446], [0.114, 2.233, -17.474], [6.814, 5.38, -15.695], [6.815, 8.1, -15.691], [4.597, 6.742, -15.703], [0.114, 6.745, -15.684], [2.349, 8.119, -15.644], [2.348, 5.364, -15.647], [6.937, 2.241, -15.552], [4.721, 3.76, -15.514], [0.101, 3.856, -15.532], [4.728, 0.719, -15.517], [0.096, 0.616, -15.541], [2.354, 2.235, -15.496], [6.961, 3.929, -13.78], [6.956, 0.553, -13.781], [2.899, 0.508, -13.753], [2.865, 3.971, -13.757], [0.602, 2.22, -13.243], [6.453, 6.74, -13.104], [2.441, 6.743, -13.004], [6.64, 2.242, -11.359], [8.978, 6.751, -11.38], [4.516, 6.751, -11.051], [4.061, 2.252, -10.796], [0.224, 2.248, -10.559], [0.025, 4.82, -9.311], [0.023, 8.68, -9.309], [4.485, 8.963, -9.25], [4.49, 4.541, -9.249], [6.773, 8.973, -7.838], [6.777, 4.529, -7.837], [2.22, -0.048, -7.789], [2.223, 4.548, -7.79], [6.75, 6.751, -6.324], [6.75, 2.25, -6.324], [2.25, 6.751, -6.324], [2.25, 2.25, -6.324], [0.0, 6.751, -4.631], [0.0, 2.25, -4.631], [4.5, 6.751, -4.631], [4.5, 2.25, -4.631], [0.0, 0.0, -2.94], [0.0, 4.501, -2.94], [4.5, 0.0, -2.94], [4.5, 4.501, -2.94], [6.75, 9.002, -1.47], [6.75, 4.501, -1.47], [2.25, 0.0, -1.47], [2.25, 4.501, -1.47], [6.75, 6.751, 0.0], [6.75, 2.25, 0.0], [2.25, 6.751, 0.0], [2.25, 2.25, 0.0], [0.0, 6.751, 1.693], [0.0, 2.25, 1.693], [4.5, 6.751, 1.693], [4.5, 2.25, 1.693], [0.0, 0.0, 3.384], [0.0, 4.501, 3.384], [4.5, 0.0, 3.384], [4.5, 4.501, 3.384], [6.75, 9.002, 4.854], [6.75, 4.501, 4.854], [2.25, 0.0, 4.854], [2.25, 4.501, 4.854], [6.75, 6.751, 6.324], [6.75, 2.25, 6.324], [2.25, 6.751, 6.324], [2.25, 2.25, 6.324], [-0.0, 7.431, 7.899], [0.068, 2.397, 8.062], [4.484, 6.215, 7.977], [4.469, 2.196, 8.132], [9.114, 4.993, 8.989], [4.106, 8.664, 9.128], [4.71, 4.216, 10.238], [0.802, 1.853, 10.709], [2.005, 4.802, 11.193], [1.998, 8.222, 11.138], [7.293, 5.222, 11.142], [5.726, 8.07, 11.215], [6.992, 1.932, 11.168], [1.804, 6.525, 12.942], [3.893, 8.07, 12.974], [3.95, 4.923, 12.977], [8.534, 8.031, 12.922], [8.714, 4.993, 13.073], [6.222, 3.586, 12.804], [6.154, 6.481, 12.951], [1.687, 3.358, 13.117], [4.023, 2.046, 13.107], [1.669, 0.614, 13.129], [6.199, 0.567, 13.038], [8.476, 2.019, 13.16], [8.469, 6.559, 14.902], [3.971, 6.528, 14.936], [1.744, 5.005, 15.034], [1.703, 8.036, 15.002], [6.212, 5.011, 14.95], [8.435, 3.527, 15.045], [3.956, 3.573, 15.07], [8.412, 0.497, 15.001], [3.939, 0.495, 15.085], [6.189, 8.016, 14.973], [6.161, 2.062, 15.012], [1.667, 2.022, 15.176], [1.679, 0.507, 17.082], [6.179, 0.526, 17.03], [3.937, 2.036, 17.055], [1.684, 3.554, 17.104], [8.418, 2.03, 17.066], [6.188, 3.54, 17.023], [3.95, 5.068, 17.052], [1.693, 6.54, 17.029], [8.448, 5.048, 17.01], [6.201, 6.534, 17.008], [3.944, 8.005, 17.059], [8.434, 8.023, 17.006], [1.684, 2.034, 19.092], [6.192, 2.036, 19.081], [3.941, 3.53, 19.082], [1.683, 5.037, 19.071], [8.44, 3.534, 19.078], [6.199, 5.035, 19.039], [3.943, 6.537, 19.051], [1.681, 8.04, 19.066], [8.437, 6.536, 19.055], [6.196, 8.044, 19.037], [3.938, 0.546, 19.08], [8.438, 0.542, 19.075], [1.693, 3.527, 21.136], [6.2, 3.506, 21.077], [3.94, 5.009, 21.058], [1.676, 6.541, 21.064], [8.437, 5.013, 21.071], [6.19, 6.541, 21.055], [3.938, 8.075, 21.053], [1.693, 0.556, 21.135], [8.437, 8.071, 21.067], [6.198, 0.579, 21.077], [3.943, 2.041, 21.117], [8.453, 2.041, 21.143]]}, "structure_relaxed_in_r2scan": {"lattice_angstrom": [[9.0, 0.0, 0.0], [0.0, 9.002, 0.0], [-2.922, -0.188, 40.556]], "species": ["V", "V", "V", "V", "V", "V", "V", "V", "V", "V", "V", "V", "V", "V", "V", "Se", "V", "V", "V", "V", "V", "V", "V", "V", "Se", "Se", "Se", "Se", "Cd", "Cd", "Cd", "Cd", "Te", "Te", "Te", "Te", "Cd", "Cd", "Cd", "Cd", "Se", "Se", "Se", "Se", "Cd", "Cd", "Cd", "Cd", "Te", "Te", "Te", "Te", "Cd", "Cd", "Cd", "Cd", "Se", "Se", "Se", "Se", "Cd", "Cd", "Cd", "Cd", "Te", "Te", "Te", "Te", "Cd", "Cd", "Cd", "Cd", "Se", "Se", "Se", "Se", "Cd", "Cd", "Cd", "Cd", "Te", "Te", "Te", "Te", "Cd", "Cd", "Cd", "Cd", "Se", "Se", "Se", "Se", "Se", "V", "V", "V", "V", "V", "V", "V", "V", "Se", "V", "V", "V", "V", "V", "V", "V", "V", "V", "V", "V", "V", "V", "V", "V", "V", "V", "V", "V", "V", "V", "V", "V", "V", "V", "V", "V", "V", "V", "V", "V", "V", "V", "V", "V", "V", "V", "V", "V", "V", "V", "V", "V", "V", "V", "V", "V", "V", "V", "V", "V"], "cartesian_positions_angstrom": [[6.836, 6.741, -17.75], [2.355, 6.74, -17.718], [0.112, 5.208, -17.652], [6.886, 3.732, -17.582], [6.884, 0.746, -17.583], [0.111, 8.272, -17.659], [4.615, 5.225, -17.584], [4.614, 8.258, -17.59], [2.392, 3.721, -17.559], [2.39, 0.758, -17.56], [4.647, 2.236, -17.432], [0.139, 2.238, -17.404], [6.794, 5.372, -15.724], [6.794, 8.116, -15.728], [4.633, 6.744, -15.766], [0.14, 6.745, -15.637], [2.436, 8.107, -15.716], [2.438, 5.375, -15.719], [6.904, 2.244, -15.576], [4.736, 3.791, -15.524], [0.156, 3.812, -15.539], [4.735, 0.697, -15.526], [0.16, 0.668, -15.536], [2.381, 2.24, -15.544], [7.063, 3.954, -13.771], [7.062, 0.533, -13.774], [2.751, 0.485, -13.78], [2.755, 3.998, -13.779], [0.574, 2.243, -13.224], [6.273, 6.746, -13.185], [2.396, 6.742, -12.987], [6.595, 2.244, -11.436], [8.922, 6.748, -11.358], [4.482, 6.748, -11.004], [4.017, 2.247, -10.788], [0.17, 2.247, -10.53], [0.026, 4.828, -9.305], [0.026, 8.669, -9.305], [4.492, 8.982, -9.225], [4.492, 4.514, -9.226], [6.779, 8.972, -7.814], [6.779, 4.529, -7.814], [2.219, -0.047, -7.768], [2.219, 4.546, -7.768], [6.75, 6.751, -6.324], [6.75, 2.25, -6.324], [2.25, 6.751, -6.324], [2.25, 2.25, -6.324], [0.0, 6.751, -4.631], [0.0, 2.25, -4.631], [4.5, 6.751, -4.631], [4.5, 2.25, -4.631], [0.0, 0.0, -2.94], [0.0, 4.501, -2.94], [4.5, 0.0, -2.94], [4.5, 4.501, -2.94], [6.75, 9.002, -1.47], [6.75, 4.501, -1.47], [2.25, 0.0, -1.47], [2.25, 4.501, -1.47], [6.75, 6.751, 0.0], [6.75, 2.25, 0.0], [2.25, 6.751, 0.0], [2.25, 2.25, 0.0], [0.0, 6.751, 1.693], [0.0, 2.25, 1.693], [4.5, 6.751, 1.693], [4.5, 2.25, 1.693], [0.0, 0.0, 3.384], [0.0, 4.501, 3.384], [4.5, 0.0, 3.384], [4.5, 4.501, 3.384], [6.75, 9.002, 4.854], [6.75, 4.501, 4.854], [2.25, 0.0, 4.854], [2.25, 4.501, 4.854], [6.75, 6.751, 6.324], [6.75, 2.25, 6.324], [2.25, 6.751, 6.324], [2.25, 2.25, 6.324], [-0.0, 7.396, 7.91], [0.076, 2.335, 8.083], [4.479, 6.185, 7.971], [4.478, 2.211, 8.136], [9.144, 4.942, 8.998], [4.145, 8.654, 9.103], [4.751, 4.189, 10.354], [0.85, 1.852, 10.783], [1.985, 4.783, 11.274], [1.987, 8.184, 11.2], [7.352, 5.282, 11.152], [5.668, 8.076, 11.259], [7.023, 1.924, 11.235], [1.783, 6.513, 13.048], [3.915, 7.991, 13.045], [3.966, 4.942, 13.044], [8.635, 8.044, 12.975], [8.737, 4.959, 13.061], [6.238, 3.603, 12.888], [6.148, 6.452, 13.0], [1.656, 3.338, 13.224], [4.036, 2.065, 13.12], [1.654, 0.575, 13.203], [6.182, 0.561, 13.113], [8.493, 2.002, 13.229], [8.486, 6.547, 14.898], [3.963, 6.517, 14.964], [1.732, 5.023, 15.087], [1.703, 8.017, 15.07], [6.229, 5.018, 14.96], [8.443, 3.529, 15.078], [3.941, 3.567, 15.112], [8.411, 0.482, 15.031], [3.922, 0.506, 15.116], [6.195, 8.01, 15.001], [6.156, 2.053, 15.075], [1.644, 2.012, 15.234], [1.683, 0.529, 17.089], [6.158, 0.532, 17.032], [3.941, 2.04, 17.073], [1.684, 3.573, 17.117], [8.385, 2.037, 17.095], [6.171, 3.541, 17.026], [3.961, 5.083, 17.027], [1.695, 6.55, 17.01], [8.434, 5.058, 16.969], [6.212, 6.545, 16.972], [3.957, 8.025, 17.028], [8.422, 8.04, 16.97], [1.669, 2.054, 19.053], [6.193, 2.049, 19.053], [3.94, 3.546, 19.049], [1.676, 5.056, 18.992], [8.433, 3.551, 19.04], [6.203, 5.046, 18.959], [3.938, 6.556, 18.976], [1.668, 8.057, 18.991], [8.438, 6.552, 18.982], [6.201, 8.057, 18.96], [3.933, 0.554, 19.059], [8.432, 0.553, 19.044], [1.691, 3.53, 21.039], [6.192, 3.511, 21.021], [3.946, 5.025, 20.952], [1.67, 6.549, 20.919], [8.419, 5.025, 20.956], [6.183, 6.547, 20.929], [3.938, 8.072, 20.945], [1.688, 0.569, 21.034], [8.421, 8.076, 20.958], [6.194, 0.589, 21.019], [3.941, 2.05, 21.03], [8.454, 2.054, 21.05]]}}], "notes_on_the_results": {"notes": ["in cells 1, 2, 3 and 4 the two interfaces together are rich in the semiconductor's anions, as the search could choose among a face's endings and add atoms; a real contact with fewer to draw on could have another barrier", "at electron barriers under 0.14 eV the Fermi level is inside r²SCAN's own conduction band, whose electrons may hold the barrier up", "at hole barriers under 0.03 eV the Fermi level is inside r²SCAN's own valence band, whose holes may hold the barrier up", "a negative interface energy may mean that the two crystals gain by reacting, or may come from where a free chemical potential was put in its range. The barrier is that of the arrangements found, and another search could give a different one", "the search could add or remove atoms at the chemical potentials given, as if from a reservoir, and the interface energy includes what that gained; had the two crystals been their only source, with pure elements left over or the alloy's proportions shifted, the same cells would give 0.70 J/m², or less if those elements reacted in turn", "along (001) this ordered alloy is a stack of pure planes, and the search tried only three of each face's four endings, so which parent compound's layer meets the contact, and a surplus of up to a plane, may come from that limit or from only a slight preference"]}, "run_times": ["structure search with the learned potential PET-MAD, 7 runs (72 to 162 atoms): 465 to 977 s each on 16 vCPUs (AMD EPYC).", "r²SCAN relaxation in our DFT code, 4 runs (72 to 153 atoms): 105 to 525 s each on 16 vCPUs (AMD EPYC, Intel Xeon).", "r²SCAN single point in our DFT code (153 atoms): 694 s on 60 vCPUs (AMD EPYC).", "r²SCAN single point in our DFT code, 2 runs (72 to 73 atoms): 113 to 149 s each on 16 vCPUs (Intel Xeon).", "r²SCAN single point in our DFT code (153 atoms): 472 s on 60 vCPUs (Intel Xeon)."]}